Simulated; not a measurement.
{"material": "amorphous SiO₂/largely crystalline HfO₂ with an oxide layer of 50% Mg and 50% Th", "family": "dipole layers between amorphous silica and largely crystalline hafnia", "design": {"dopant": "Th", "codopant": "Mg", "share": 50}, "added_cations_1e14_per_cm2": {"Mg": 3.63, "Th": 3.63}, "method": "Learned potentials made this structure. NEP89 quenched the two films, and PET-MAD relaxed them, and then, with every mass set to 25 u, melted the middle of the stack at 5000 K, held it at 3200 K for 4.5 ps, cooled it to 1400 K in 9 ps and then to 100 K, and relaxed it. r²SCAN at 500 eV (PAW, Γ point, dipole correction) then relaxed it for up to 12 steps, towards 0.12 eV/Å. Atoms tagged 0 stayed where the potentials put them, and those tagged 2 moved as one body. The undoped stacks' and crystalline oxides' values were calculated beforehand in the DFT code, with the same PAW files. A threshold shift is the vacuum step of a blank, which is the same stack with a layer of HfO₂, less this stack's.", "check_against_measurements": "This method missed its check: for six elements, differences between mean shifts were 0.32 V off, where 0.25 was allowed and predicting no change gives 0.44. That supports a large change's direction, and not its size. The other quantities are unchecked. No measured shift was compared for Th.", "limits": "There is no silicon channel, gate metal or fixed charge, and the layer was put at the interface by hand. The potentials have no explicit long-range electrostatics. PET-MAD's energies favour large dipoles more than r²SCAN's do, so it probably exaggerates differences between layers. The slab's free faces can set its gap. The melt's height is fixed by an assumed volume for each oxide, which the added thickness mostly repeats.", "note": "This is one small glass. Its step scatters from glass to glass by 0.6 to 1.2 V, depending on the layer, so only the mean of many is a prediction. A state's shares are as the DFT code divides it among the atoms, and another division would give other shares.", "zero_of_the_shifts": "The blank only adds HfO₂ to HfO₂, which should shift nothing, yet its vacuum step lies 0.26 ± 0.05 V from that of the stack with no layer, for an unknown cause. So the zero of these shifts is unsure by about that much, and those from the blank were mostly more negative than the measured ones.", "threshold_shift_of_all_cells_V": {"mean": -0.279, "standard_error": 0.066, "cells": 128, "mean_from_the_stack_with_no_layer": -0.014}, "r2SCAN": {"vacuum_step_hafnia_less_silica_eV": -2.218, "slab_gap_eV": 3.657, "highest_filled_state_shares": {"O": 0.92, "Si": 0.02, "Hf": 0.0, "Mg": 0.01, "Th": 0.04}, "lowest_empty_state_shares": {"O": 0.4, "Si": 0.0, "Hf": 0.6, "Mg": 0.0, "Th": 0.0}, "threshold_shift_V": 0.558, "largest_force_left_eV_per_angstrom": 0.342, "dopants": {"Mg": {"effective_coordination_number": 3.66, "oxygen_bond_angstrom": 2.016, "share_of_its_oxygens_on_Si": 0.62, "share_of_its_oxygens_on_Hf": 0.31}, "Th": {"effective_coordination_number": 5.14, "oxygen_bond_angstrom": 2.281, "share_of_its_oxygens_on_Si": 0.52, "share_of_its_oxygens_on_Hf": 0.38}}, "Si_O_Si_bridges": 41, "oxygens_on_one_Si": 15, "O_O_bonds": 0}, "structure_from_the_learned_potentials": {"cell_angstrom": [10.5, 10.5, 29.0], "elements": "O O O O O O Si O O O O Si O Si O O O O O O Si Si O O O Si O O Si Si O O Si O O O Si Si O O O Si O Si O Si O O O O O Si Si Si O O Si Si O Si O Si O Si O O O Si O O O Si O Hf Hf O O Hf O Hf Hf O O Hf O O Hf O O O O O Hf Hf Hf O O O O O O Hf O Hf O O O Hf O Hf O Hf Hf Hf O O Hf O O O O O O Hf O O O O O O O O Hf O O O Hf Hf O O Hf Hf O O O O Mg O O Mg Th O Th Th O O Mg Mg O Th O O O O", "tags": "01110010100100101010101110010100001011001011010001100111001001001101110112221122112222222111111122212222122211122111112121111222112112212122211111111111111111111111", "positions_angstrom": [[5.513, 0.102, 5.634], [9.601, 0.675, 9.931], [10.324, 7.052, 12.366], [5.392, 6.938, 10.844], [1.048, 9.253, 6.397], [4.401, 6.578, 8.522], [4.387, 3.471, 9.799], [0.268, 1.223, 5.593], [2.486, 0.359, 13.413], [9.171, 1.807, 7.579], [7.974, 6.078, 5.465], [4.619, 5.896, 11.884], [6.774, 4.021, 6.443], [9.333, 6.546, 8.206], [5.486, 0.598, 12.702], [2.059, 8.61, 8.711], [10.34, 0.042, 12.557], [5.366, 3.629, 8.524], [1.803, 7.295, 10.976], [2.837, 3.448, 9.084], [4.95, 7.759, 9.511], [8.251, 4.642, 6.243], [5.673, 5.49, 13.047], [6.553, 6.277, 15.704], [4.302, 4.617, 10.912], [6.03, 10.327, 8.648], [4.247, 4.987, 6.48], [6.441, 0.074, 10.146], [10.263, 1.562, 8.731], [2.358, 8.609, 10.267], [8.074, 7.434, 7.652], [4.642, 2.486, 6.226], [9.298, 1.867, 5.959], [9.106, 3.44, 5.521], [3.849, 2.502, 17.982], [2.879, 0.58, 6.133], [6.265, 1.071, 11.377], [1.562, 6.906, 12.63], [4.71, 0.629, 8.107], [7.489, 8.835, 5.538], [5.205, 2.25, 10.787], [4.408, 0.924, 6.517], [1.21, 5.854, 13.974], [1.41, 9.979, 12.591], [7.22, 0.104, 7.594], [9.234, 7.336, 11.202], [5.75, 8.758, 8.411], [9.016, 5.047, 7.632], [2.831, 7.26, 6.577], [2.259, 2.25, 11.412], [1.735, 9.899, 11.008], [1.318, 0.357, 6.513], [1.547, 7.996, 7.304], [1.653, 3.309, 10.312], [7.937, 6.51, 11.641], [1.204, 4.462, 11.358], [7.268, 7.373, 6.218], [4.265, 6.544, 6.9], [1.748, 8.504, 13.333], [5.257, 3.793, 6.912], [1.049, 0.831, 8.05], [7.21, 2.776, 16.292], [5.643, 7.14, 6.258], [7.098, 10.354, 5.982], [9.582, 6.725, 9.756], [3.961, 8.825, 10.251], [0.276, 7.023, 7.586], [7.805, 6.281, 16.68], [5.826, 3.65, 16.301], [0.326, 2.882, 9.461], [8.124, 0.929, 5.321], [9.213, 0.003, 11.336], [2.082, 2.251, 19.722], [0.389, 2.012, 23.249], [0.39, 7.267, 23.247], [5.642, 3.165, 23.67], [0.37, 10.333, 18.168], [5.476, 3.65, 18.421], [9.143, 8.416, 23.672], [9.14, 9.852, 22.143], [0.396, 1.168, 19.65], [9.086, 10.162, 19.972], [2.134, 8.414, 23.673], [7.389, 7.268, 23.252], [7.389, 0.762, 21.662], [3.888, 0.762, 21.66], [2.139, 4.601, 22.15], [5.64, 8.416, 23.679], [9.14, 5.974, 23.62], [5.76, 4.901, 20.006], [5.598, 2.178, 19.818], [9.123, 7.505, 19.712], [0.372, 0.683, 16.175], [2.079, 8.991, 18.233], [7.309, 0.964, 19.577], [5.671, 7.372, 19.458], [7.393, 3.489, 21.855], [3.889, 6.014, 21.665], [0.392, 6.005, 21.667], [0.476, 2.011, 14.749], [0.391, 3.479, 21.858], [3.889, 7.264, 23.251], [5.636, 0.724, 23.617], [2.138, 9.849, 22.142], [3.759, 10.277, 18.04], [0.389, 8.729, 21.849], [2.142, 5.972, 23.621], [5.641, 4.605, 22.146], [7.643, 8.206, 13.858], [3.837, 1.058, 19.568], [7.404, 10.204, 18.01], [5.639, 9.853, 22.148], [9.143, 4.603, 22.149], [7.436, 6.375, 19.65], [2.085, 7.499, 19.786], [9.139, 4.904, 19.969], [2.168, 3.744, 18.127], [5.628, 10.169, 19.964], [2.137, 3.161, 23.678], [9.17, 6.164, 15.838], [3.89, 3.487, 21.861], [7.596, 5.179, 17.941], [2.103, 4.95, 19.889], [3.81, 6.396, 19.513], [0.322, 5.003, 17.951], [9.138, 0.722, 23.616], [3.89, 8.736, 21.862], [0.389, 0.755, 21.664], [3.943, 4.997, 18.082], [9.129, 2.21, 19.649], [7.388, 6.015, 21.668], [5.108, 9.47, 15.375], [9.19, 9.073, 18.158], [9.14, 3.164, 23.675], [5.638, 5.974, 23.62], [1.859, 9.826, 16.184], [7.39, 2.018, 23.245], [0.373, 6.38, 19.525], [7.388, 8.736, 21.861], [2.138, 0.72, 23.614], [3.888, 2.014, 23.246], [9.243, 3.655, 18.208], [2.124, 10.175, 20.0], [7.703, 7.639, 17.614], [0.407, 2.362, 17.72], [3.564, 3.112, 13.84], [3.76, 1.63, 12.528], [8.646, 3.492, 16.197], [8.887, 8.944, 11.077], [4.093, 4.07, 15.425], [5.504, 8.917, 17.674], [0.386, 7.754, 17.858], [7.037, 10.127, 14.356], [7.709, 6.048, 13.688], [7.039, 1.537, 15.339], [7.878, 0.869, 11.958], [3.154, 9.537, 14.748], [0.656, 5.777, 15.956], [7.264, 2.467, 17.958], [1.489, 3.54, 13.482], [2.188, 4.305, 16.128], [9.27, 10.02, 16.141], [3.597, 7.666, 17.802], [3.258, 6.362, 12.663]]}, "structure_after_r2SCAN": {"cell_angstrom": [10.5, 10.5, 29.0], "elements": "O O O O O O Si O O O O Si O Si O O O O O O Si Si O O O Si O O Si Si O O Si O O O Si Si O O O Si O Si O Si O O O O O Si Si Si O O Si Si O Si O Si O Si O O O Si O O O Si O Hf Hf O O Hf O Hf Hf O O Hf O O Hf O O O O O Hf Hf Hf O O O O O O Hf O Hf O O O Hf O Hf O Hf Hf Hf O O Hf O O O O O O Hf O O O O O O O O Hf O O O Hf Hf O O Hf Hf O O O O Mg O O Mg Th O Th Th O O Mg Mg O Th O O O O", "tags": "01110010100100101010101110010100001011001011010001100111001001001101110112221122112222222111111122212222122211122111112121111222112112212122211111111111111111111111", "positions_angstrom": [[5.513, 0.102, 5.634], [9.562, 0.781, 9.949], [10.289, 7.588, 12.145], [5.19, 7.025, 10.936], [1.048, 9.253, 6.397], [4.401, 6.578, 8.522], [4.354, 3.524, 9.777], [0.268, 1.223, 5.593], [2.342, 0.608, 13.32], [9.171, 1.807, 7.579], [7.974, 6.078, 5.465], [4.396, 5.943, 11.901], [6.774, 4.021, 6.443], [9.333, 6.546, 8.206], [5.379, 0.798, 12.701], [2.059, 8.61, 8.711], [10.216, 0.104, 12.5], [5.366, 3.629, 8.524], [1.968, 7.414, 11.015], [2.837, 3.448, 9.084], [4.89, 7.805, 9.504], [8.251, 4.642, 6.243], [5.372, 5.606, 13.176], [6.201, 7.154, 15.557], [4.219, 4.68, 10.902], [6.03, 10.327, 8.648], [4.247, 4.987, 6.48], [6.363, 0.139, 10.156], [10.263, 1.562, 8.731], [2.374, 8.753, 10.248], [8.074, 7.434, 7.652], [4.642, 2.486, 6.226], [9.298, 1.867, 5.959], [9.106, 3.44, 5.521], [3.622, 3.332, 17.748], [2.879, 0.58, 6.133], [6.163, 1.168, 11.352], [1.396, 7.183, 12.579], [4.71, 0.629, 8.107], [7.489, 8.835, 5.538], [5.131, 2.348, 10.765], [4.408, 0.924, 6.517], [0.775, 6.151, 13.761], [1.313, 10.144, 12.541], [7.22, 0.104, 7.594], [9.121, 7.563, 11.077], [5.75, 8.758, 8.411], [9.016, 5.047, 7.632], [2.831, 7.26, 6.577], [2.114, 2.432, 11.39], [1.68, 10.017, 10.964], [1.318, 0.357, 6.513], [1.547, 7.996, 7.304], [1.582, 3.423, 10.207], [7.896, 6.655, 11.584], [1.113, 4.68, 11.107], [7.268, 7.373, 6.218], [4.265, 6.544, 6.9], [1.696, 8.704, 13.32], [5.257, 3.793, 6.912], [1.049, 0.831, 8.05], [6.974, 3.556, 15.989], [5.643, 7.14, 6.258], [7.098, 10.354, 5.982], [9.554, 6.805, 9.743], [3.972, 8.981, 10.182], [0.276, 7.023, 7.586], [7.471, 7.121, 16.509], [5.601, 4.445, 16.005], [0.295, 2.943, 9.353], [8.124, 0.929, 5.321], [9.074, 0.109, 11.306], [1.799, 3.119, 19.44], [0.095, 2.922, 23.03], [0.096, 8.177, 23.028], [5.348, 4.075, 23.452], [0.062, 11.139, 17.982], [5.222, 4.516, 18.12], [8.849, 9.327, 23.453], [8.846, 10.762, 21.924], [0.124, 2.03, 19.409], [8.803, 11.032, 19.793], [1.84, 9.325, 23.454], [7.095, 8.178, 23.033], [7.095, 1.673, 21.444], [3.594, 1.673, 21.442], [1.845, 5.511, 21.932], [5.346, 9.326, 23.461], [8.846, 6.884, 23.402], [5.481, 5.738, 19.778], [5.36, 3.062, 19.545], [8.814, 8.348, 19.556], [0.102, 1.336, 15.954], [1.785, 9.815, 18.089], [7.053, 1.854, 19.343], [5.38, 8.214, 19.319], [7.099, 4.399, 21.637], [3.595, 6.924, 21.446], [0.098, 6.916, 21.449], [0.11, 2.509, 14.445], [0.097, 4.39, 21.639], [3.595, 8.175, 23.033], [5.342, 1.635, 23.398], [1.844, 10.76, 21.923], [3.438, 11.139, 17.864], [0.095, 9.64, 21.63], [1.848, 6.883, 23.403], [5.347, 5.516, 21.927], [7.381, 8.797, 13.503], [3.562, 1.959, 19.341], [7.163, 11.055, 17.802], [5.345, 10.763, 21.929], [8.849, 5.513, 21.931], [7.133, 7.197, 19.44], [1.791, 8.348, 19.626], [8.871, 5.757, 19.721], [1.961, 4.571, 17.798], [5.348, 11.061, 19.759], [1.843, 4.072, 23.46], [8.829, 6.978, 15.66], [3.596, 4.398, 21.642], [7.269, 5.986, 17.722], [1.81, 5.817, 19.658], [3.505, 7.227, 19.304], [0.061, 5.806, 17.675], [8.844, 1.632, 23.397], [3.596, 9.646, 21.644], [0.095, 1.666, 21.445], [3.671, 5.841, 17.863], [8.843, 3.077, 19.426], [7.094, 6.925, 21.449], [5.005, 10.154, 15.381], [8.911, 9.866, 18.049], [8.846, 4.074, 23.457], [5.344, 6.884, 23.401], [1.598, 10.499, 16.038], [7.096, 2.929, 23.026], [0.093, 7.191, 19.298], [7.094, 9.647, 21.642], [1.844, 1.63, 23.395], [3.594, 2.925, 23.028], [8.978, 4.464, 17.942], [1.814, 11.065, 19.812], [7.403, 8.461, 17.454], [0.084, 3.146, 17.449], [3.44, 3.406, 13.695], [3.655, 1.872, 12.487], [8.384, 4.349, 15.904], [8.638, 9.114, 10.892], [4.114, 4.878, 14.716], [5.227, 9.787, 17.624], [0.079, 8.588, 17.74], [7.042, 10.694, 14.401], [7.365, 6.652, 13.615], [6.866, 2.325, 15.015], [7.783, 1.046, 11.926], [3.074, 10.117, 14.81], [0.278, 6.26, 15.655], [7.035, 3.275, 17.66], [1.393, 3.921, 13.252], [1.996, 4.946, 15.848], [9.005, 10.662, 15.922], [3.315, 8.513, 17.639], [3.02, 6.262, 12.795]]}, "run_times": ["melt and quench of 2 cells with the learned potential PET-MAD, 64 runs (164 atoms): 2,047 to 6,307 s each on 4 vCPUs (AMD EPYC, Intel Xeon).", "r²SCAN relaxation, 128 runs (164 atoms): 174 to 1,179 s each on 16 vCPUs (AMD EPYC, Intel Xeon).", "HSE06 single point, 4 runs (164 atoms): 700 to 747 s each on 16 vCPUs (AMD EPYC)."]}